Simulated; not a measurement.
{"formula": "Hf2Fe2CoIrAl2", "space_group": "P-4m2", "property": "orbital make-up of the electronic states", "method": {"name": "r²SCAN, with Löwdin's projections of the states", "program": "our DFT code", "known_error": "In our tests on 61 crystals, our DFT code and VASP agreed within 0.05 eV on a centre and 1 point on a share nine times in ten, but another choice of orbitals often changes a share by 10 to 60% of itself, and typically moves a centre by 0.1 eV, or by 0.3 for an early metal's d and 0.7 for a metal's p."}, "notes": ["Our DFT code projects the states on free atoms' orbitals, made orthogonal by Löwdin's method, and our own script averages over energy, so counts and shares are approximate.", "A shell's centre is the mean energy of the middle 80% of its filled states, over all its element's atoms, and its marks are the means around their 10% and 90% points. Its count includes its share of the bonds, so a formally empty shell has one too.", "Energies are from the valence-band top, and states are counted down to −12 eV, or −17 for Hf 5d and Al 3p. A shell may have gaps between its marks, so its centre is a mean and needn't be a level. Weight in a distant band can pull a mark far out, and the centre too.", "The shares of the highest filled and the lowest empty state are means over any states that are degenerate with them. Those within 0.3 eV can differ, since a flatter band nearby can outweigh that state.", "The rest of the states lies in shells that aren't named, such as most elements' outer s, or in no orbital, as between the atoms. Most metals' empty p shells aren't projected on, so their neighbours' counts and shares take in part of that weight.", "The remaining notes are on the crystal's structure and ground state.", "r²SCAN puts the magnetic metals Cr, Fe and Co too low in energy beside many of their compounds, so one that has been made can seem unstable, most of all where that element is among its competing phases.", "The ground state's two gaps alone don't show whether spin–orbit coupling has inverted the bands.", "In an intermetallic compound, boride, carbide or silicide of a transition metal, the gap in r²SCAN can be too wide as well as too narrow."], "structure": {"cell": {"a": 4.284, "c": 6.067}, "sites": [["Hf", "2g", 0, 0.5, 0.2402], ["Fe", "1a", 0, 0, 0], ["Fe", "1c", 0.5, 0.5, 0.5], ["Co", "1b", 0.5, 0.5, 0], ["Ir", "1d", 0, 0, 0.5], ["Al", "2g", 0, 0.5, 0.7505]], "relaxed_in": "r²SCAN", "starting_structure": "a calculated one from the Open Quantum Materials Database"}, "values": {"filled_shells": {"Hf 5d": {"electrons_per_atom": 3.2, "centre_eV": -2.91, "lower_mark_eV": -5.8, "upper_mark_eV": -1.0}, "Fe 3d": {"electrons_per_atom": 7.0, "centre_eV": -1.35, "lower_mark_eV": -3.2, "upper_mark_eV": -0.7}, "Co 3d": {"electrons_per_atom": 7.9, "centre_eV": -1.95, "lower_mark_eV": -3.1, "upper_mark_eV": -0.9}, "Ir 5d": {"electrons_per_atom": 8.0, "centre_eV": -3.54, "lower_mark_eV": -5.3, "upper_mark_eV": -1.5}, "Al 3p": {"electrons_per_atom": 2.4, "centre_eV": -3.43, "lower_mark_eV": -6.0, "upper_mark_eV": -1.0}}, "shares_within_0.3_eV_of_the_valence_band_top_percent": {"Fe 3d": 38, "Hf 5d": 26, "Al 3p": 11, "Co 3d": 10, "Ir 5d": 7, "the rest": 8}, "shares_within_0.3_eV_of_the_conduction_band_bottom_percent": {"Fe 3d": 43, "Co 3d": 40, "Hf 5d": 7, "Al 3p": 5, "Ir 5d": 1, "the rest": 4}, "shares_of_the_highest_filled_state_percent": {"Hf 5d": 42, "Fe 3d": 31, "Co 3d": 9, "Ir 5d": 7, "the rest": 10}, "shares_of_the_lowest_empty_state_percent": {"Fe 3d": 54, "Co 3d": 44, "Hf 5d": 2}}, "ground_state": {"method": "r²SCAN", "program": "our DFT code", "energy_above_hull_meV_per_atom": 81, "magnetic_order": "none"}, "notes_on_the_results": {"notes": ["These states are calculated without spin–orbit coupling, which would split Hf 5d and Ir 5d, and could mix or swap the make-up of the band edges."]}, "run_times": {"this_property": ["Our DFT code, r²SCAN single point with density of states (8 atoms, 245 k-points, 1,521-point k-mesh for the density of states): 49 s on 4 vCPUs (AMD EPYC)."]}}